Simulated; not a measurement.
{"formula": "Mg5ZnSn", "space_group": "P4/mmm", "property": "relaxed structure and formation energy", "method": {"name": "r²SCAN", "program": "dft", "known_error": "On alloys and other crystals with few anions or none in our tests, it missed measured formation enthalpies by 0.05 eV per atom and volumes by 1.5% on average. Its competing phases and elements may have used any of our builds. Put on one zero, their energies agreed within 0.13 meV per atom in nine of ten, but about one magnetic run in fifty ended in another state."}, "notes": ["A learned potential took the relaxation's first steps, and DFT finished it. No distortion of lower symmetry was looked for, except any that an order of spins or orbitals brings, so the crystal may be unstable against one.", "The values with spin–orbit coupling rest on a further run, with no atom moved. All the others leave it out.", "The hull is built from a list of measured and predicted phases of these elements, in the same method. Most of those were relaxed by a learned potential and then loosely by DFT, which in a few left the potential's cell as it was.", "The states at the Fermi level are averaged over about 0.1 eV.", "A label such as Mg1 counts that element's sites, in the structure's order.", "The formation energy is relative to hcp Mg, hcp Zn and grey Sn.", "Our list of phases has no other structure of this formula, so none was compared.", "r²SCAN puts grey tin, the reference for Sn, about 0.1 eV per atom too far below white tin, the metal (against the real difference in Mehl et al., arXiv:2010.07168). So a metal's formation energy can be about 0.1 eV too high for each Sn atom, as our fit to measured intermetallics also finds, with a wide scatter. That changes its energy above the hull only where elemental Sn is a competing phase."], "structure": {"cell": {"a": 4.619, "c": 7.133}, "sites": [["Mg", "1a", 0, 0, 0], ["Mg", "4i", 0, 0.5, 0.2921], ["Zn", "1b", 0, 0, 0.5], ["Sn", "1c", 0.5, 0.5, 0]], "relaxed_in": "r²SCAN", "before_relaxation": {"source": "a calculated one from the Alexandria database", "space_group": "P4/mmm", "cell": {"a": 4.635, "c": 7.271}, "sites": [["Mg", "1a", 0, 0, 0], ["Mg", "4i", 0, 0.5, 0.2903], ["Zn", "1b", 0, 0, 0.5], ["Sn", "1c", 0.5, 0.5, 0]]}}, "values": {"formation_energy_eV_per_atom": -0.091, "energy_above_hull_meV_per_atom": 56, "cohesive_energy_eV_per_atom": 1.99, "band_gap_eV": 0.0, "states_at_fermi_level_per_eV_per_atom": 0.33, "unenhanced_sommerfeld_coefficient_mJ_per_K2_per_mol_of_atoms": 0.78, "density_g_per_cm3": 3.34, "volume_Å3_per_atom": 21.74, "magnetic_order": "none", "formation_energy_with_spin_orbit_eV_per_atom": -0.091, "band_gap_with_spin_orbit_eV": 0.0, "states_at_fermi_level_with_spin_orbit_per_eV_per_atom": 0.33, "dimensions_of_bonding": 3, "is_polar": false, "nearest_neighbours_Å": {"Mg–Zn": 2.74, "Mg–Mg": 2.97, "Mg–Sn": 3.11}, "neighbours": {"Mg1": "8 Mg at 3.11 Å and 4 Sn at 3.27 Å", "Mg2": "2 Zn at 2.74 Å, 7 Mg (1 at 2.97, 2 at 3.11 and 4 at 3.27 Å) and 2 Sn at 3.11 Å", "Zn": "8 Mg at 2.74 Å [cube]", "Sn": "12 Mg (8 at 3.11 and 4 at 3.27 Å) [cuboctahedron]"}, "lowest_mixture_of_other_formulas": [{"formula": "Mg2Sn", "space_group": "Fm-3m", "share_of_atoms": 0.429, "formation_energy_eV_per_atom": -0.26, "structure_is_from": "the Materials Project"}, {"formula": "Mg", "share_of_atoms": 0.357}, {"formula": "MgZn2", "space_group": "P6_3/mmc", "share_of_atoms": 0.214, "formation_energy_eV_per_atom": -0.165, "structure_is_from": "the Materials Project"}], "energy_above_that_mixture_meV_per_atom": 56}, "notes_on_the_results": {"notes": ["The relaxed crystal is itself among the listed phases, one from Alexandria.", "No moments survive from a start with parallel spins."]}, "run_times": {"relaxation_and_ground_state": ["The learned potential PET-MAD, first guess at the structure, which DFT may not use (7 atoms): 10 s on 4 vCPUs (Intel Xeon).", "r²SCAN single point, 4 runs (7 atoms): from 7 s (216 k-points, light settings) to 11 s (216 k-points, spin-polarised, light settings) on 4 vCPUs (AMD EPYC), summing to 39 s.", "r²SCAN relaxation (7 atoms, 256 k-points, 4 steps): 15 s on 4 vCPUs (AMD EPYC).", "r²SCAN single point with band energies (7 atoms, 294 k-points, bands at 157 k-points): 14 s on 4 vCPUs (AMD EPYC).", "r²SCAN single point with density of states (7 atoms, 128 k-points, 1,024-point k-mesh for the density of states): 12 s on 4 vCPUs (AMD EPYC).", "r²SCAN+SOC single point with density of states (7 atoms, 128 k-points, 1,024-point k-mesh for the density of states): 16 s on 16 vCPUs (AMD EPYC).", "Together these used 10 vCPU-minutes."]}}